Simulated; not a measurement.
{"material": "amorphous SiO₂/largely crystalline HfO₂ with an oxide layer of 75% Li and 25% V", "family": "dipole layers between amorphous silica and largely crystalline hafnia", "design": {"dopant": "V", "codopant": "Li", "share": 75}, "added_cations_1e14_per_cm2": {"Li": 5.44, "V": 1.81}, "method": "Learned potentials made this structure. NEP89 quenched the two films, and PET-MAD relaxed them, and then, with every mass set to 25 u, melted the middle of the stack at 5000 K, held it at 3200 K for 4.5 ps, cooled it to 1400 K in 9 ps and then to 100 K, and relaxed it. r²SCAN at 500 eV (PAW, Γ point, dipole correction) then relaxed it for up to 12 steps, towards 0.12 eV/Å. Atoms tagged 0 stayed where the potentials put them, and those tagged 2 moved as one body. The undoped stacks' and crystalline oxides' values were calculated beforehand in the DFT code, with the same PAW files. A threshold shift is the vacuum step of a blank, which is the same stack with a layer of HfO₂, less this stack's.", "check_against_measurements": "This method missed its check: for six elements, differences between mean shifts were 0.32 V off, where 0.25 was allowed and predicting no change gives 0.44. That supports a large change's direction, and not its size. The other quantities are unchecked. No measured shift was compared for Li. No measured shift was compared for V.", "limits": "There is no silicon channel, gate metal or fixed charge, and the layer was put at the interface by hand. The potentials have no explicit long-range electrostatics. PET-MAD's energies favour large dipoles more than r²SCAN's do, so it probably exaggerates differences between layers. The slab's free faces can set its gap. The melt's height is fixed by an assumed volume for each oxide, which the added thickness mostly repeats.", "note": "This is one small glass. Its step scatters from glass to glass by 0.6 to 1.2 V, depending on the layer, so only the mean of many is a prediction. A state's shares are as the DFT code divides it among the atoms, and another division would give other shares.", "zero_of_the_shifts": "The blank only adds HfO₂ to HfO₂, which should shift nothing, yet its vacuum step lies 0.26 ± 0.05 V from that of the stack with no layer, for an unknown cause. So the zero of these shifts is unsure by about that much, and those from the blank were mostly more negative than the measured ones.", "threshold_shift_of_all_cells_V": {"mean": -0.813, "standard_error": 0.087, "cells": 126, "mean_from_the_stack_with_no_layer": -0.547}, "r2SCAN": {"vacuum_step_hafnia_less_silica_eV": -1.572, "slab_gap_eV": 2.809, "highest_filled_state_shares": {"O": 0.93, "Si": 0.03, "Hf": 0.0, "Li": 0.03, "V": 0.0}, "lowest_empty_state_shares": {"O": 0.27, "Si": 0.02, "Hf": 0.02, "Li": 0.0, "V": 0.69}, "threshold_shift_V": 0.277, "largest_force_left_eV_per_angstrom": 0.109, "dopants": {"Li": {"effective_coordination_number": 3.01, "oxygen_bond_angstrom": 1.965, "share_of_its_oxygens_on_Si": 0.67, "share_of_its_oxygens_on_Hf": 0.47}, "V": {"effective_coordination_number": 3.79, "oxygen_bond_angstrom": 1.705, "share_of_its_oxygens_on_Si": 0.25, "share_of_its_oxygens_on_Hf": 0.62}}, "Si_O_Si_bridges": 41, "oxygens_on_one_Si": 14, "O_O_bonds": 0}, "structure_from_the_learned_potentials": {"cell_angstrom": [10.5, 10.5, 28.0], "elements": "O O Si O O O O Si O O O Si O O O Si O Si Si O O O O O O O Si O Si Si O O O Si O O Si O Si O Si O O O O Si O O Si O Si O O O O Si O O Si O O Si Si O O Si Si O Si Si O O O O Hf O O O O O O O O O Hf Hf O Hf Hf O O Hf O Hf O O O Hf O Hf Hf O O O O O O Hf Hf O O O Hf Hf O O Hf O Hf O O Hf O O O Hf O O O O Hf Hf O Hf O O O Hf O O O O Hf Hf O O O O Li Li O Li O O V Li V O Li Li", "tags": "1000100110000110010010110010011010101111100110011111001110000100111100112212111222122212111221121121212122212211121212112222122111122211211121211111111111111111", "positions_angstrom": [[6.476, 9.028, 9.892], [10.329, 9.98, 5.452], [3.38, 1.358, 6.156], [6.757, 5.049, 8.349], [0.68, 9.518, 9.975], [6.169, 8.656, 5.652], [4.841, 9.188, 7.835], [3.504, 9.405, 12.028], [4.742, 1.587, 14.81], [3.032, 5.545, 5.227], [8.821, 7.913, 5.528], [7.364, 7.682, 6.196], [7.902, 3.769, 6.38], [8.752, 7.48, 10.081], [2.96, 2.106, 10.217], [0.332, 0.782, 6.271], [10.494, 8.426, 7.561], [4.168, 2.089, 9.15], [10.331, 9.633, 8.65], [9.469, 2.91, 8.377], [10.286, 5.66, 11.289], [4.723, 3.605, 8.977], [4.487, 5.568, 13.532], [5.193, 0.847, 9.513], [10.488, 4.592, 6.672], [1.016, 7.548, 5.262], [1.3, 5.38, 10.654], [3.54, 8.05, 5.89], [9.413, 3.357, 6.816], [8.465, 10.304, 15.416], [6.839, 4.348, 13.59], [0.295, 0.471, 7.874], [2.237, 4.338, 11.521], [10.304, 8.426, 5.93], [3.395, 8.052, 12.907], [1.853, 0.997, 5.835], [0.501, 9.642, 11.595], [8.626, 1.129, 14.546], [4.601, 1.514, 13.185], [6.687, 4.13, 10.779], [2.263, 2.7, 11.566], [9.912, 2.078, 5.948], [6.963, 6.157, 5.892], [4.877, 6.006, 10.102], [1.002, 4.717, 9.197], [3.625, 4.202, 5.994], [1.872, 6.428, 7.393], [2.001, 10.02, 12.046], [7.832, 8.499, 9.21], [3.952, 9.125, 10.418], [5.707, 4.776, 9.597], [9.87, 0.102, 12.13], [3.558, 1.579, 7.762], [3.666, 2.724, 5.304], [2.153, 6.704, 10.729], [5.102, 9.721, 9.394], [5.805, 2.272, 12.425], [4.324, 0.111, 5.688], [2.386, 6.914, 5.909], [5.187, 4.408, 6.361], [7.48, 7.823, 7.795], [8.083, 7.48, 14.085], [4.714, 9.126, 6.233], [2.556, 3.998, 7.217], [0.108, 8.102, 12.052], [9.47, 7.061, 11.478], [6.956, 3.397, 12.246], [3.183, 2.251, 12.827], [6.7, 4.818, 6.738], [1.29, 4.928, 7.629], [8.259, 7.07, 12.529], [8.758, 9.809, 8.977], [6.378, 5.72, 22.708], [1.128, 8.474, 20.948], [1.112, 5.436, 18.672], [1.12, 5.746, 20.756], [3.014, 9.98, 14.879], [8.402, 4.386, 16.836], [0.222, 3.855, 14.054], [4.632, 8.476, 20.936], [4.631, 0.501, 20.751], [6.378, 0.47, 22.704], [6.573, 4.567, 19.088], [2.876, 5.722, 22.702], [9.881, 9.594, 21.245], [8.126, 1.757, 22.341], [8.161, 7.207, 17.614], [8.127, 7.006, 22.338], [2.334, 1.162, 15.589], [0.733, 2.261, 11.51], [0.846, 1.234, 14.439], [4.628, 1.759, 22.335], [4.627, 3.225, 20.946], [5.588, 1.419, 16.691], [3.918, 7.794, 16.562], [9.878, 8.159, 22.773], [7.168, 0.022, 16.42], [0.832, 9.196, 17.701], [6.376, 8.161, 22.76], [4.442, 8.752, 18.182], [4.628, 7.011, 22.33], [9.491, 9.991, 16.678], [6.376, 2.911, 22.769], [6.584, 9.172, 19.065], [1.124, 3.222, 20.945], [9.875, 5.717, 22.708], [8.134, 8.471, 20.948], [9.443, 6.041, 16.658], [9.873, 4.341, 21.238], [9.875, 2.909, 22.766], [2.969, 4.756, 18.947], [9.475, 1.768, 18.493], [8.248, 3.342, 18.467], [2.874, 4.342, 21.238], [0.296, 7.091, 18.14], [2.881, 8.161, 22.759], [2.795, 8.047, 15.002], [9.881, 0.469, 22.717], [8.298, 0.154, 18.313], [1.113, 8.306, 15.969], [2.875, 2.91, 22.765], [2.881, 9.594, 21.234], [8.134, 0.495, 20.76], [4.629, 5.746, 20.753], [5.391, 6.879, 18.477], [1.126, 1.758, 22.337], [2.882, 0.47, 22.702], [4.657, 2.952, 17.493], [2.508, 3.346, 15.411], [9.846, 9.584, 19.146], [4.827, 4.8, 18.04], [6.378, 4.342, 21.24], [8.124, 3.218, 20.945], [1.125, 7.008, 22.337], [4.49, 0.047, 17.373], [1.526, 0.56, 17.31], [8.125, 5.745, 20.756], [7.178, 7.143, 19.188], [5.303, 5.137, 16.098], [2.64, 8.997, 18.941], [1.123, 0.499, 20.756], [0.747, 4.953, 16.678], [6.384, 9.594, 21.234], [9.943, 1.842, 13.161], [6.963, 1.798, 18.218], [9.927, 4.463, 19.137], [4.562, 0.011, 12.562], [8.445, 2.85, 12.107], [8.493, 3.554, 9.839], [3.864, 5.99, 11.724], [1.951, 6.078, 14.37], [0.77, 1.352, 18.974], [9.198, 6.611, 14.855], [6.571, 7.048, 14.498], [1.4, 4.543, 14.999], [0.271, 2.101, 9.412], [5.781, 5.462, 14.473], [8.28, 9.032, 14.43], [1.73, 7.084, 12.543], [3.537, 7.233, 9.652]]}, "structure_after_r2SCAN": {"cell_angstrom": [10.5, 10.5, 28.0], "elements": "O O Si O O O O Si O O O Si O O O Si O Si Si O O O O O O O Si O Si Si O O O Si O O Si O Si O Si O O O O Si O O Si O Si O O O O Si O O Si O O Si Si O O Si Si O Si Si O O O O Hf O O O O O O O O O Hf Hf O Hf Hf O O Hf O Hf O O O Hf O Hf Hf O O O O O O Hf Hf O O O Hf Hf O O Hf O Hf O O Hf O O O Hf O O O O Hf Hf O Hf O O O Hf O O O O Hf Hf O O O O Li Li O Li O O V Li V O Li Li", "tags": "1000100110000110010010110010011010101111100110011111001110000100111100112212111222122212111221121121212122212211121212112222122111122211211121211111111111111111", "positions_angstrom": [[6.479, 9.031, 9.899], [10.329, 9.98, 5.452], [3.38, 1.358, 6.156], [6.757, 5.049, 8.349], [0.695, 9.462, 9.954], [6.169, 8.656, 5.652], [4.841, 9.188, 7.835], [3.479, 9.369, 11.94], [4.676, 1.544, 14.69], [3.032, 5.545, 5.227], [8.821, 7.913, 5.528], [7.364, 7.682, 6.196], [7.902, 3.769, 6.38], [8.791, 7.491, 9.999], [2.959, 2.091, 10.183], [0.332, 0.782, 6.271], [10.494, 8.426, 7.561], [4.18, 2.088, 9.138], [10.331, 9.633, 8.65], [9.469, 2.91, 8.377], [10.244, 5.626, 11.246], [4.723, 3.605, 8.977], [4.458, 5.448, 13.356], [5.205, 0.846, 9.502], [10.488, 4.592, 6.672], [1.016, 7.548, 5.262], [1.265, 5.34, 10.635], [3.54, 8.05, 5.89], [9.413, 3.357, 6.816], [8.351, 10.26, 15.217], [6.838, 4.253, 13.562], [0.295, 0.471, 7.874], [2.154, 4.285, 11.518], [10.304, 8.426, 5.93], [3.418, 7.983, 12.774], [1.853, 0.997, 5.835], [0.469, 9.59, 11.563], [8.522, 1.108, 14.385], [4.546, 1.474, 13.072], [6.614, 4.219, 10.786], [2.203, 2.655, 11.501], [9.912, 2.078, 5.948], [6.963, 6.157, 5.892], [4.818, 6.072, 9.979], [0.993, 4.68, 9.181], [3.625, 4.202, 5.994], [1.872, 6.428, 7.393], [1.966, 9.953, 12.03], [7.832, 8.522, 9.191], [3.91, 9.116, 10.337], [5.669, 4.82, 9.563], [9.815, 0.054, 12.037], [3.558, 1.579, 7.762], [3.666, 2.724, 5.304], [2.112, 6.67, 10.678], [5.108, 9.72, 9.376], [5.72, 2.267, 12.306], [4.324, 0.111, 5.688], [2.386, 6.914, 5.909], [5.187, 4.408, 6.361], [7.48, 7.823, 7.795], [7.976, 7.449, 13.915], [4.714, 9.126, 6.233], [2.556, 3.998, 7.217], [0.054, 8.059, 12.036], [9.434, 7.028, 11.407], [6.895, 3.374, 12.167], [3.094, 2.159, 12.768], [6.7, 4.818, 6.738], [1.29, 4.928, 7.629], [8.146, 7.022, 12.366], [8.758, 9.834, 8.966], [6.266, 5.614, 22.464], [1.016, 8.368, 20.703], [0.99, 5.364, 18.441], [1.008, 5.64, 20.512], [2.942, 9.937, 14.712], [8.309, 4.295, 16.575], [0.152, 3.81, 13.855], [4.52, 8.37, 20.692], [4.519, 0.395, 20.507], [6.266, 0.364, 22.459], [6.486, 4.485, 18.855], [2.764, 5.615, 22.458], [9.769, 9.488, 21.001], [8.014, 1.651, 22.096], [8.036, 7.094, 17.375], [8.015, 6.9, 22.094], [2.27, 1.122, 15.418], [0.684, 2.186, 11.388], [0.754, 1.196, 14.312], [4.516, 1.653, 22.09], [4.515, 3.118, 20.701], [5.483, 1.351, 16.562], [3.877, 7.737, 16.365], [9.766, 8.053, 22.528], [7.068, -0.026, 16.234], [0.738, 9.145, 17.489], [6.264, 8.055, 22.516], [4.36, 8.675, 18.001], [4.516, 6.905, 22.085], [9.396, 9.914, 16.451], [6.264, 2.805, 22.525], [6.48, 9.077, 18.836], [1.012, 3.116, 20.701], [9.763, 5.611, 22.464], [8.022, 8.365, 20.703], [9.345, 5.963, 16.429], [9.761, 4.235, 20.994], [9.763, 2.803, 22.521], [2.834, 4.678, 18.734], [9.387, 1.689, 18.26], [8.155, 3.261, 18.214], [2.762, 4.236, 20.994], [0.177, 7.015, 17.908], [2.769, 8.054, 22.515], [2.743, 8.01, 14.836], [9.769, 0.362, 22.473], [8.207, 0.08, 18.104], [1.054, 8.246, 15.782], [2.763, 2.804, 22.521], [2.769, 9.487, 20.99], [8.022, 0.389, 20.516], [4.517, 5.64, 20.508], [5.286, 6.79, 18.283], [1.014, 1.651, 22.093], [2.77, 0.363, 22.458], [4.515, 2.869, 17.351], [2.438, 3.302, 15.226], [9.724, 9.47, 18.913], [4.706, 4.718, 17.874], [6.266, 4.236, 20.995], [8.012, 3.111, 20.701], [1.013, 6.902, 22.092], [4.375, -0.027, 17.204], [1.444, 0.507, 17.128], [8.013, 5.639, 20.512], [7.079, 7.038, 18.957], [5.194, 5.044, 15.945], [2.539, 8.906, 18.728], [1.011, 0.393, 20.512], [0.65, 4.883, 16.446], [6.272, 9.488, 20.99], [9.867, 1.809, 13.026], [6.864, 1.721, 18.061], [9.809, 4.382, 18.894], [4.546, -0.03, 12.461], [8.37, 2.805, 11.942], [8.5, 3.485, 9.885], [3.898, 6.208, 11.644], [1.899, 6.038, 14.199], [0.703, 1.344, 18.743], [9.139, 6.626, 14.664], [6.495, 6.966, 14.372], [1.343, 4.495, 14.792], [0.269, 2.064, 9.355], [5.719, 5.374, 14.342], [8.123, 9.015, 14.209], [1.681, 7.052, 12.458], [3.415, 7.223, 9.48]]}, "run_times": ["melt and quench of 2 cells with the learned potential PET-MAD, 64 runs (160 atoms): 2,052 to 5,844 s each on 4 vCPUs (AMD EPYC, Intel Xeon).", "r²SCAN relaxation, 127 runs (160 atoms): 99 to 671 s each on 16 vCPUs (AMD EPYC, Intel Xeon).", "HSE06 single point, 4 runs (160 atoms): 463 to 882 s each on 16 vCPUs (AMD EPYC, Intel Xeon)."]}